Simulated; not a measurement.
{"formula": "CaAu2Ga2", "space_group": "P4/nmm", "property": "Bader charges", "method": {"name": "r²SCAN, with Bader's analysis of the density", "program": "our DFT code", "known_error": "In our tests on over 100 crystals, our DFT code's and VASP's mean charges of an element differed by 0.01 e in the median, and by about 0.3 e at most, in perchlorates, where our DFT code's match a calculation with all the electrons."}, "notes": ["Sites are numbered by element in the order of the structure's list, and are given only where an element's atoms differ by 0.05 e or more.", "A Bader charge is not an oxidation state: in a salt it's usually smaller, and in an alloy it also counts how the atoms share the space.", "Our own script averages the atoms' charges, and gives any maximum of the density on a bond between two like atoms of a non-metal or metalloid to those atoms.", "Electrons between the atoms, as in an electride, count as an atom's unless the density has a maximum there.", "The values leave out spin–orbit coupling."], "structure": {"origin_choice": 2, "cell": {"a": 4.36, "c": 10.658}, "sites": [["Ca", "2c", 0.25, 0.25, 0.2498], ["Au", "2a", 0.75, 0.25, 0], ["Au", "2c", 0.25, 0.25, 0.6341], ["Ga", "2b", 0.75, 0.25, 0.5], ["Ga", "2c", 0.25, 0.25, 0.8694]], "relaxed_in": "r²SCAN", "starting_structure": "a calculated one from the Alexandria database"}, "values": {"mean_charges_e": {"Ca": 1.47, "Au": -1.1, "Ga": 0.37}, "charges_of_unlike_sites_e": {"Au1": -0.87, "Au2": -1.33}, "mean_basin_volumes_Å3": {"Ca": 14.5, "Au": 26.8, "Ga": 16.6}}, "ground_state": {"method": "r²SCAN", "program": "our DFT code", "energy_above_hull_meV_per_atom": 0, "magnetic_order": "none"}, "run_times": {"this_property": ["Our DFT code, r²SCAN single point with Bader charges (10 atoms, 432 k-points): 32 s on 4 vCPUs (AMD EPYC)."]}}